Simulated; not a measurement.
{"formula": "Li2AgPuCl8", "space_group": "P-1", "property": "refractive index and optical absorption", "method": {"name": "r²SCAN+rVV10 by independent particles, moved to HSE06's gap, without excitons, local fields, phonons or spin–orbit coupling", "program": "dft", "known_error": "We have no test on magnets, and in our tests on 54 other crystals with direct gaps over 1.2 eV, it missed the refractive index measured below the gap by 3% on average."}, "notes": ["Spin–orbit coupling, which is left out, splits a partly filled f shell, and may change the gap and this spectrum markedly.", "The onsets share the error of HSE06's gap. We have no test on such magnets, and in our tests on four magnetic dioxides of actinides HSE06 missed the measured gap by 0.3 eV on average.", "The remaining notes are on the crystal's structure and ground state.", "A partly filled 5f shell has several states in r²SCAN, and a calculation can end in one that is up to 0.1 eV per atom above the lowest, with another gap and another ranking of the magnetic orders.", "r²SCAN puts the filled 5f levels of plutonium too high and the empty ones too low, so the real gap may be much wider than r²SCAN's, as it was by 1.5 to 2 eV in our tests of three dioxides.", "r²SCAN+rVV10 can choose the wrong magnetic order, or give one to a crystal that really has none."], "caution": "Some of these results are doubtful; see the notes after them.", "values": {"refractive_index_at_long_wavelengths": 2.2, "electronic_permittivity": 4.85, "refractive_index_at_589_nm": 2.2, "refractive_index_at_589_nm_by_polarisation": {"at 49° from c": 1.95, "at 39° from b": 2.22, "at 43° from c": 2.41}, "birefringence_at_long_wavelengths": 0.738, "birefringence_at_589_nm": 0.457, "abbe_number": null, "onset_of_direct_absorption_at_1_per_μm_eV": 1.58, "onset_above_band_gap_eV": 0.09, "onset_of_direct_absorption_at_10_per_μm_eV": 1.58, "direct_absorption_at_589_nm_per_μm": 2.9, "efficiency_of_an_ideal_solar_cell_0.5_μm_thick_by_direct_absorption_percent": 26.5}, "structure": {"cell": {"a": 5.964, "b": 6.322, "c": 7.566, "alpha": 87.4, "beta": 88.05, "gamma": 83.87}, "sites": [["Li", "2i", 0.4889, 0.4857, 0.2361], ["Ag", "1a", 0, 0, 0], ["Pu", "1b", 0, 0, 0.5], ["Cl", "2i", 0.222, 0.162, 0.7502], ["Cl", "2i", 0.2589, 0.1743, 0.2707], ["Cl", "2i", 0.2652, 0.6496, 0.5019], ["Cl", "2i", 0.2649, 0.6728, 0.0005]], "relaxed_in": "r²SCAN+rVV10", "starting_structure": "a calculated one from the Alexandria database"}, "ground_state": {"method": "r²SCAN+rVV10", "program": "dft", "energy_above_hull_meV_per_atom": 47, "magnetic_order": "antiferromagnetic"}, "notes_on_the_results": {"notes": ["Every transition is moved up by 0.94 eV, which makes the least direct gap 1.58 eV, as in HSE06. The band gap in HSE06 is 1.49 eV, and without phonons nothing is absorbed between the two.", "The transition across r²SCAN+rVV10's least direct gap is weak: its Kane energy 2|p|²/m is 0.22 eV, as a mean over polarisations. No transition at that point up to 3.0 eV higher has a mean Kane energy of 1 eV. But absorption is strong just above that gap, so the transition across the least direct gap doesn't describe the edge.", "Some polarisation reaches 1 per μm at 1.58 eV, and at 2.23 eV all of them do, a spread of 0.65 eV. The first polarisation lies at 45° from b and the last at 46° from b, 88° apart.", "Up to 9 eV, the mean ε₂, smoothed by 0.1 eV, has peaks of 1.8 at 2.3 eV, 1.8 at 3.6 eV, 1.9 at 4.4 eV and 2.2 at 6.4 eV.", "Light of 589 nm lies above the direct gap, so the index there is the real part of a complex one, which we haven't tested and which can change fast with the wavelength. The mean index rises by 0.3410 from 656 to 486 nm, for an Abbe number of 3.6, which doesn't count, since the crystal absorbs at or near those wavelengths.", "Sunlight (AM1.5G) offers 29.5 mA/cm² above the band gap of 1.49 eV, of which a film 500 nm thick on a mirror, with no reflection at its front, absorbs 24.3 by direct transitions. With only the radiative loss of a perfect absorber with that gap, a film's efficiency would be 26.5%. That is as uncertain as the absorption near the edge.", "The shift exceeds the gap that it corrects, so the strength of the absorption near the edge is uncertain. Where that absorption is strong, the index is uncertain too, even at long wavelengths. In a magnet one shift for all transitions is crude, and those within an ion's own shell, which colour many such crystals, are missing. With Pu, spin–orbit coupling could lower the edge by anything from almost nothing to about 1.2 eV, and no value from this spectrum is corrected for that. If p, d or f levels of Pu form a band edge, spin–orbit coupling mixes them, which can brighten a weak or forbidden transition, though not one that parity forbids, and can shrink the spread between polarisations. r²SCAN+rVV10 misplaces the f levels of Pu, so the transitions from or to them are unreliable.", "The remaining notes are on the crystal's structure and ground state.", "The ground state's moments on plutonium are the spins alone, without the orbital moments that spin–orbit coupling brings. The real moments on plutonium, and their order, may be quite different, or they may vanish."]}, "run_times": {"this_property": ["HSE06 single point with band energies, 2 runs (24 atoms, 18 k-points, bands at 12 k-points, spin-polarised): 29 to 34 min each on 32 vCPUs (Intel Xeon).", "PBEsol+U single point, 2 runs (24 atoms, 6 k-points, spin-polarised): 16 to 77 s each on 4 vCPUs (Intel Xeon).", "PBEsol+U search for the lowest filling of the orbitals (24 atoms, 6 k-points, spin-polarised, light settings): 2.4 min on 4 vCPUs (Intel Xeon).", "r²SCAN+rVV10 single point with independent-particle optics (24 atoms, 80 k-points, 129 empty bands, k·p interpolation between the k-points, spin-polarised): 25 min on 32 vCPUs (Intel Xeon).", "r²SCAN+rVV10 single point with independent-particle optics (24 atoms, 80 k-points, 1 k-point for the optics, 59 empty bands, spin-polarised): 7.8 min on 16 vCPUs (Intel Xeon).", "Together these used 49 vCPU-hours."]}}